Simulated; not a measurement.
{"formula": "GdAgS2", "space_group": "P4_12_12", "property": "orbital make-up of the electronic states", "method": {"name": "r²SCAN, with Löwdin's projections of the states", "program": "our DFT code", "known_error": "In our tests on 61 crystals, our DFT code and VASP agreed within 0.05 eV on a centre and 1 point on a share nine times in ten, but another choice of orbitals often changes a share by 10 to 60% of itself, and typically moves a centre by 0.1 eV, or by 0.3 for an early metal's d and 0.7 for a metal's p."}, "notes": ["Our DFT code projects the states on free atoms' orbitals, made orthogonal by Löwdin's method, and our own script averages over energy, so counts and shares are approximate.", "A shell's centre is the mean energy of the middle 80% of its filled states, over all its element's atoms, and its marks are the means around their 10% and 90% points. Its count includes its share of the bonds, so a formally empty shell has one too.", "r²SCAN puts Gd's filled 4f states about 3 eV too high, and its empty ones too low.", "Energies are from the valence-band top, and states are counted down to −12 eV, or −17 for Gd 5d and S 3p. A shell may have gaps between its marks, so its centre is a mean and needn't be a level. Weight in a distant band can pull a mark far out, and the centre too.", "The shares of the highest filled and the lowest empty state are means over any states that are degenerate with them. Those within 0.3 eV can differ, since a flatter band nearby can outweigh that state.", "The rest of the states lies in shells that aren't named, such as most elements' outer s, or in no orbital, as between the atoms. Most metals' empty p shells aren't projected on, so their neighbours' counts and shares take in part of that weight.", "The d shell of Gd is wide enough to take in part of the neighbours' states, so its weight in the filled states can be too high.", "These states are calculated without spin–orbit coupling, which would split Gd 4f.", "The remaining notes are on the crystal's structure and ground state.", "The gap in r²SCAN is typically 20 to 30% too narrow, by our tests.", "r²SCAN can choose the wrong magnetic order, or give one to a crystal that really has none."], "caution": "The crystal's structure or ground state is in some doubt; see the notes after the results.", "structure": {"cell": {"a": 7.705, "c": 12.563}, "sites": [["Ag", "8b", 0.0188, 0.2614, 0.1891], ["Gd", "8b", 0.0012, 0.2502, 0.6275], ["S", "8b", 0.0227, 0.2275, 0.8489], ["S", "8b", 0.0287, 0.2782, 0.4065]], "relaxed_in": "r²SCAN", "starting_structure": "a calculated one from the Open Quantum Materials Database"}, "values": {"filled_shells": {"Ag 4d": {"electrons_per_atom": 9.8, "centre_eV": -3.47, "lower_mark_eV": -4.6, "upper_mark_eV": -1.8}, "Gd 5d": {"electrons_per_atom": 1.8, "centre_eV": null, "lower_mark_eV": null, "upper_mark_eV": -1.8}, "Gd 4f": {"electrons_per_atom": 7.1, "centre_eV": -4.91, "lower_mark_eV": -5.0, "upper_mark_eV": -4.7}, "S 3p": {"electrons_per_atom": 4.8, "centre_eV": -2.83, "lower_mark_eV": -4.7, "upper_mark_eV": -1.1}}, "shares_within_0.3_eV_of_the_valence_band_top_percent": {"S 3p": 60, "Ag 4d": 27, "Gd 5d": 2, "Gd 4f": 2, "the rest": 9}, "shares_within_0.3_eV_of_the_conduction_band_bottom_percent": {"Gd 4f": 90, "Gd 5d": 6, "S 3p": 1, "the rest": 3}, "shares_of_the_highest_filled_state_percent": {"S 3p": 60, "Ag 4d": 27, "Gd 5d": 3, "Gd 4f": 2, "the rest": 9}, "shares_of_the_lowest_empty_state_percent": {"Gd 4f": 54, "Gd 5d": 17, "S 3p": 4, "Ag 4d": 1, "the rest": 24}}, "ground_state": {"method": "r²SCAN", "program": "our DFT code", "energy_above_hull_meV_per_atom": 0, "magnetic_order": "antiferromagnetic"}, "notes_on_the_results": {"notes": ["Part of Gd 5d lies far down, among the s bands, which pull its lower mark down to −12.5 eV, and can pull its centre too, which comes out at −4.17 eV, so neither is given as a value.", "The remaining notes are on the crystal's structure and ground state.", "The crystal's relaxation began in space group P2_12_12_1 with 32 atoms in the primitive cell, and ended within 0.03 Å of the higher symmetry of space group P4_12_12.", "Only estimates put some other structures of this formula higher, so one may still be lower. They rest on stored DFT results in our DFT code's r²SCAN+rVV10, shifted by a fit to the scale of our DFT code's r²SCAN. Only the shift depends on structures that a learned potential relaxed."]}, "run_times": {"this_property": ["Our DFT code, r²SCAN single point with density of states (32 atoms, 48 k-points, 320-point k-mesh for the density of states, spin-polarised): 14 min on 16 vCPUs (AMD EPYC)."]}}